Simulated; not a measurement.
{"material": "amorphous SiO₂/largely crystalline HfO₂ with an oxide layer of 50% Ga and 50% Yb", "family": "dipole layers between amorphous silica and largely crystalline hafnia", "design": {"dopant": "Ga", "codopant": "Yb", "share": 50}, "added_cations_1e14_per_cm2": {"Ga": 3.63, "Yb": 3.63}, "method": "Learned potentials made this structure. NEP89 quenched the two films, and PET-MAD relaxed them, and then, with every mass set to 25 u, melted the middle of the stack at 5000 K, held it at 3200 K for 4.5 ps, cooled it to 1400 K in 9 ps and then to 100 K, and relaxed it. r²SCAN in VASP at 420 eV (PAW, Γ point, dipole correction) then relaxed it for up to 12 steps, towards 0.12 eV/Å. Atoms tagged 0 stayed where the potentials put them, and those tagged 2 moved as one body. A threshold shift is the vacuum step of a blank, which is the same stack with a layer of HfO₂, less this stack's. The learned potential is poor for open 4f shells, so it melted Lu in place of Yb, and only the DFT relaxation tells the two apart. There Yb is trivalent, with its 4f electrons held in the core, so their levels are left out of the gap. Our DFT code has no PAW file of Eu, Gd or Yb with 4f in the core, so VASP calculated these cells. The undoped ones are our DFT code's.", "check_against_measurements": "This method missed its check: for six elements, differences between mean shifts were 0.32 V off, where 0.25 was allowed and predicting no change gives 0.44. That supports a large change's direction, and not its size. The other quantities are unchecked. No measured shift was compared for Ga. No measured shift was compared for Yb.", "limits": "There is no silicon channel, gate metal or fixed charge, and the layer was put at the interface by hand. The potentials have no explicit long-range electrostatics. PET-MAD's energies favour large dipoles more than r²SCAN's do, so it probably exaggerates differences between layers. The slab's free faces can set its gap. The melt's height is fixed by an assumed volume for each oxide, which the added thickness mostly repeats.", "note": "This is one small glass. Its step scatters from glass to glass by 0.6 to 1.2 V, depending on the layer, so only the mean of many is a prediction. A state's shares are of its weight inside VASP's PAW spheres, and another division would give other shares.", "zero_of_the_shifts": "The blank only adds HfO₂ to HfO₂, which should shift nothing, yet its vacuum step lies 0.26 ± 0.05 V from that of the stack with no layer, for an unknown cause. So the zero of these shifts is unsure by about that much, and those from the blank were mostly more negative than the measured ones.", "threshold_shift_of_all_cells_V": {"mean": 0.029, "standard_error": 0.077, "cells": 128, "mean_from_the_stack_with_no_layer": 0.294}, "r2SCAN": {"vacuum_step_hafnia_less_silica_eV": -0.982, "slab_gap_eV": 4.292, "highest_filled_state_shares": {"O": 0.95, "Si": 0.0, "Hf": 0.05, "Yb": 0.0, "Ga": 0.0}, "lowest_empty_state_shares": {"O": 0.43, "Si": 0.05, "Hf": 0.09, "Yb": 0.12, "Ga": 0.32}, "threshold_shift_V": -0.914, "largest_force_left_eV_per_angstrom": 0.346, "dopants": {"Ga": {"effective_coordination_number": 3.93, "oxygen_bond_angstrom": 1.845, "share_of_its_oxygens_on_Si": 0.38, "share_of_its_oxygens_on_Hf": 0.46}, "Yb": {"effective_coordination_number": 4.51, "oxygen_bond_angstrom": 2.158, "share_of_its_oxygens_on_Si": 0.56, "share_of_its_oxygens_on_Hf": 0.44}}, "Si_O_Si_bridges": 42, "oxygens_on_one_Si": 12, "O_O_bonds": 0}, "structure_from_the_learned_potentials": {"cell_angstrom": [10.5, 10.5, 29.0], "elements": "O O O O Si Si O Si Si Si Si O O Si O O O O Si O O O Si O O O Si Si O Si Si Si Si O O O O Si O O O Si O Si O O O O Si O O O O O O Si Si O Si O O O O O Si O O O O Si O O Hf O O O O O O O O O O O O O O Hf O Hf O Hf O O Hf O O O O O Hf Hf O Hf O O O O O Hf O Hf Hf Hf O Hf O Hf O Hf O O O O O O Hf Hf Hf O Hf O O O Hf Hf Hf O O O O Hf Hf O O Yb O Yb O Ga Ga Yb O Ga O Yb O O O O O O O Ga", "tags": "11100110101111110100100100100100010101110111101110000011010011101010010111211112112221122211221212112121222222211222121212121112221211212112111211111111111111111111", "positions_angstrom": [[1.949, 3.116, 10.68], [1.693, 6.705, 13.518], [2.954, 4.272, 12.752], [1.158, 9.436, 7.401], [10.282, 9.322, 8.207], [8.202, 6.838, 13.496], [4.498, 6.308, 13.967], [3.871, 9.848, 6.715], [2.792, 2.7, 12.022], [7.702, 5.45, 6.666], [3.637, 0.281, 9.626], [6.127, 4.166, 12.42], [1.2, 5.52, 11.247], [9.938, 9.428, 13.189], [5.923, 0.912, 13.243], [9.32, 7.924, 13.047], [6.388, 6.367, 6.467], [0.688, 9.775, 12.202], [8.786, 3.986, 9.06], [4.925, 8.612, 6.545], [10.328, 4.303, 9.395], [4.45, 1.598, 9.036], [5.206, 7.167, 7.228], [9.885, 1.167, 10.894], [5.641, 7.363, 8.793], [8.546, 9.056, 5.627], [5.116, 7.526, 13.065], [4.771, 2.083, 7.523], [7.656, 3.997, 5.932], [1.301, 4.468, 10.02], [1.164, 9.407, 5.789], [3.706, 4.853, 8.123], [9.131, 0.048, 6.03], [4.674, 5.119, 9.479], [3.899, 6.18, 7.188], [8.02, 3.765, 10.465], [9.299, 10.493, 7.66], [7.347, 4.753, 11.564], [7.052, 1.168, 11.044], [4.761, 7.223, 11.464], [9.624, 7.906, 7.746], [0.593, 0.051, 10.774], [4.21, 0.841, 15.157], [8.506, 1.262, 11.864], [4.662, 10.415, 10.868], [0.422, 7.996, 5.381], [2.108, 0.464, 10.249], [6.729, 7.518, 13.259], [5.427, 6.451, 10.116], [3.931, 3.467, 7.291], [6.352, 2.299, 7.391], [4.395, 0.877, 6.48], [0.125, 0.099, 5.323], [2.744, 9.601, 5.53], [8.517, 2.583, 12.765], [4.324, 9.755, 15.295], [9.46, 7.758, 6.111], [8.722, 10.454, 12.858], [7.792, 2.586, 6.737], [8.871, 6.288, 5.891], [6.864, 6.036, 10.703], [8.382, 5.412, 12.676], [8.544, 6.411, 15.018], [8.246, 1.367, 5.748], [5.52, 1.09, 11.701], [8.867, 2.793, 7.949], [4.355, 8.77, 13.893], [2.251, 5.004, 8.822], [7.91, 5.144, 8.272], [1.48, 5.293, 12.834], [3.472, 9.816, 8.303], [0.035, 9.408, 9.769], [1.966, 2.31, 18.318], [8.3, 9.67, 16.331], [1.48, 9.421, 23.674], [5.698, 9.272, 19.556], [0.456, 2.309, 19.755], [8.501, 7.535, 17.908], [7.251, 2.154, 15.78], [6.722, 5.923, 23.676], [3.179, 9.377, 19.973], [5.514, 9.259, 16.222], [1.794, 7.67, 21.857], [9.538, 9.426, 23.624], [9.534, 5.93, 23.631], [10.034, 1.813, 15.145], [3.397, 0.632, 18.111], [5.575, 0.673, 23.245], [4.325, 4.18, 21.664], [8.167, 5.926, 22.155], [5.735, 5.847, 19.928], [4.575, 7.56, 19.541], [4.324, 0.673, 21.659], [7.05, 4.175, 21.861], [7.168, 5.819, 18.461], [7.049, 0.674, 21.86], [3.149, 5.833, 19.902], [4.28, 5.933, 23.622], [8.431, 5.935, 20.052], [2.785, 9.441, 15.874], [5.578, 4.174, 23.248], [4.749, 0.608, 19.572], [7.048, 7.675, 21.863], [4.623, 4.103, 19.591], [1.798, 0.673, 21.857], [9.577, 0.674, 21.67], [9.536, 2.424, 23.625], [6.723, 9.425, 23.677], [1.795, 4.177, 21.851], [2.912, 9.422, 22.14], [4.281, 9.426, 23.614], [9.879, 0.606, 19.429], [2.187, 9.452, 18.141], [0.332, 0.672, 23.252], [9.576, 4.177, 21.672], [5.574, 7.674, 23.249], [0.983, 7.475, 16.909], [0.333, 4.173, 23.252], [5.946, 7.34, 17.927], [0.33, 7.672, 23.255], [0.502, 9.2, 19.337], [1.479, 5.919, 23.675], [8.491, 9.499, 19.908], [1.479, 2.426, 23.668], [5.752, 2.414, 19.81], [2.193, 2.462, 16.219], [7.228, 2.498, 18.329], [2.915, 5.924, 22.143], [8.165, 9.425, 22.153], [4.282, 2.425, 23.613], [9.909, 4.152, 19.508], [6.723, 2.424, 23.672], [6.273, 0.683, 18.082], [3.196, 2.434, 20.016], [8.167, 2.424, 22.151], [9.652, 7.731, 19.601], [2.914, 2.426, 22.139], [8.556, 4.25, 18.024], [8.424, 2.479, 20.012], [9.577, 7.671, 21.671], [0.399, 6.132, 19.418], [1.982, 5.857, 18.12], [6.818, 9.208, 17.735], [4.324, 7.673, 21.661], [0.886, 0.582, 17.815], [2.622, 7.313, 15.208], [4.342, 2.298, 11.701], [9.616, 7.984, 16.017], [8.862, 1.293, 17.85], [4.705, 4.584, 13.411], [3.382, 3.815, 16.097], [9.226, 3.631, 14.332], [0.886, 4.099, 18.081], [8.709, 0.937, 16.022], [2.659, 5.481, 16.129], [1.525, 0.954, 14.922], [2.077, 1.736, 13.057], [3.418, 3.981, 17.979], [6.04, 4.184, 17.992], [3.228, 7.632, 18.021], [0.48, 4.342, 13.617], [4.787, 3.523, 14.916], [0.075, 9.524, 14.685], [5.717, 1.845, 14.791]]}, "structure_after_r2SCAN": {"cell_angstrom": [10.5, 10.5, 29.0], "elements": "O O O O Si Si O Si Si Si Si O O Si O O O O Si O O O Si O O O Si Si O Si Si Si Si O O O O Si O O O Si O Si O O O O Si O O O O O O Si Si O Si O O O O O Si O O O O Si O O Hf O O O O O O O O O O O O O O Hf O Hf O Hf O O Hf O O O O O Hf Hf O Hf O O O O O Hf O Hf Hf Hf O Hf O Hf O Hf O O O O O O Hf Hf Hf O Hf O O O Hf Hf Hf O O O O Hf Hf O O Yb O Yb O Ga Ga Yb O Ga O Yb O O O O O O O Ga", "tags": "11100110101111110100100100100100010101110111101110000011010011101010010111211112112221122211221212112121222222211222121212121112221211212112111211111111111111111111", "positions_angstrom": [[2.011, 3.072, 10.619], [1.747, 6.52, 13.649], [3.002, 4.124, 12.743], [1.158, 9.436, 7.401], [10.282, 9.322, 8.207], [8.312, 6.536, 13.424], [4.646, 6.12, 13.909], [3.871, 9.848, 6.715], [2.865, 2.59, 11.935], [7.702, 5.45, 6.666], [3.663, 0.259, 9.612], [6.22, 4.09, 12.334], [1.258, 5.451, 11.3], [10.012, 9.238, 13.151], [6.023, 0.691, 13.113], [9.456, 7.695, 13.213], [6.388, 6.367, 6.467], [0.759, 9.615, 12.174], [8.786, 3.986, 9.06], [4.925, 8.612, 6.545], [10.323, 4.309, 9.442], [4.45, 1.598, 9.036], [5.206, 7.167, 7.228], [9.968, 1.101, 10.954], [5.641, 7.363, 8.793], [8.546, 9.056, 5.627], [5.267, 7.341, 12.992], [4.771, 2.083, 7.523], [7.656, 3.997, 5.932], [1.321, 4.446, 10.03], [1.164, 9.407, 5.789], [3.706, 4.853, 8.123], [9.131, 0.048, 6.03], [4.716, 5.065, 9.434], [3.899, 6.18, 7.188], [8.0, 3.611, 10.4], [9.299, 10.493, 7.66], [7.406, 4.67, 11.455], [7.146, 1.035, 10.958], [4.836, 7.087, 11.424], [9.624, 7.906, 7.746], [0.659, -0.017, 10.788], [4.523, 0.561, 15.195], [8.553, 1.109, 11.858], [4.724, 10.33, 10.786], [0.422, 7.996, 5.381], [2.152, 0.421, 10.26], [6.877, 7.262, 13.181], [5.484, 6.381, 10.066], [3.931, 3.467, 7.291], [6.352, 2.299, 7.391], [4.395, 0.877, 6.48], [0.125, 0.099, 5.323], [2.744, 9.601, 5.53], [8.507, 2.374, 12.832], [4.53, 9.471, 15.2], [9.46, 7.758, 6.111], [8.765, 10.211, 12.769], [7.792, 2.586, 6.737], [8.871, 6.288, 5.891], [6.935, 5.956, 10.596], [8.563, 5.274, 12.43], [8.631, 5.923, 14.894], [8.246, 1.367, 5.748], [5.607, 0.976, 11.602], [8.867, 2.793, 7.949], [4.549, 8.618, 13.725], [2.251, 5.004, 8.822], [7.91, 5.144, 8.272], [1.528, 5.143, 12.878], [3.472, 9.816, 8.303], [0.053, 9.382, 9.764], [2.224, 1.772, 18.074], [8.439, 9.149, 15.977], [1.771, 8.868, 23.318], [5.953, 8.736, 19.246], [0.711, 1.774, 19.461], [8.796, 7.031, 17.577], [7.528, 1.776, 15.648], [7.014, 5.37, 23.32], [3.448, 8.774, 19.642], [5.629, 8.736, 16.086], [2.086, 7.118, 21.501], [9.829, 8.873, 23.268], [9.825, 5.378, 23.275], [10.231, 1.471, 14.951], [3.617, 0.103, 17.862], [5.866, 0.121, 22.889], [4.616, 3.628, 21.308], [8.458, 5.374, 21.798], [6.02, 5.315, 19.57], [4.856, 7.026, 19.188], [4.616, 0.121, 21.303], [7.342, 3.623, 21.505], [7.453, 5.285, 18.105], [7.341, 0.122, 21.504], [3.436, 5.331, 19.594], [4.572, 5.38, 23.266], [8.705, 5.385, 19.694], [2.957, 9.129, 15.672], [5.87, 3.622, 22.892], [5.027, 0.08, 19.237], [7.34, 7.122, 21.507], [4.937, 3.569, 19.263], [2.089, 0.121, 21.501], [9.868, 0.122, 21.314], [9.828, 1.872, 23.269], [7.015, 8.872, 23.32], [2.086, 3.624, 21.495], [3.204, 8.87, 21.784], [4.573, 8.873, 23.258], [10.143, 0.071, 19.132], [2.384, 8.91, 17.884], [0.623, 0.12, 22.896], [9.867, 3.624, 21.316], [5.866, 7.121, 22.893], [1.197, 7.173, 16.819], [0.624, 3.621, 22.896], [6.245, 6.81, 17.61], [0.621, 7.119, 22.899], [0.756, 8.71, 19.136], [1.77, 5.367, 23.319], [8.733, 8.945, 19.557], [1.771, 1.874, 23.312], [6.028, 1.879, 19.46], [2.359, 1.994, 16.017], [7.494, 1.954, 17.988], [3.206, 5.372, 21.787], [8.456, 8.872, 21.797], [4.573, 1.873, 23.257], [10.15, 3.606, 19.186], [7.015, 1.872, 23.316], [6.537, 0.146, 17.777], [3.491, 1.914, 19.701], [8.458, 1.872, 21.795], [9.938, 7.208, 19.258], [3.205, 1.873, 21.782], [8.858, 3.717, 17.637], [8.698, 1.965, 19.667], [9.868, 7.119, 21.314], [0.663, 5.597, 19.163], [2.227, 5.336, 17.916], [7.092, 8.676, 17.476], [4.615, 7.12, 21.305], [1.129, 0.056, 17.558], [3.008, 6.947, 15.218], [4.443, 2.218, 11.649], [9.892, 7.532, 15.716], [9.111, 0.706, 17.557], [4.784, 4.386, 13.318], [3.504, 3.37, 15.861], [9.342, 3.336, 14.42], [1.164, 3.584, 17.852], [8.956, 0.41, 15.722], [2.705, 5.003, 15.889], [1.689, 0.568, 14.69], [2.191, 1.545, 12.913], [3.667, 3.512, 17.718], [6.329, 3.65, 17.666], [3.525, 7.086, 17.625], [0.521, 4.147, 13.59], [4.977, 3.235, 14.747], [0.184, 9.361, 14.629], [5.959, 1.585, 14.682]]}, "run_times": ["melt and quench of 2 cells with the learned potential PET-MAD, 64 runs (164 atoms): 2,583 to 5,877 s each on 4 vCPUs (AMD EPYC, Intel Xeon).", "r²SCAN relaxation in VASP, 128 runs (164 atoms): 961 to 6,635 s each on 16 vCPUs (AMD EPYC, Intel Xeon).", "HSE06 single point in VASP, 4 runs (164 atoms): 1,147 to 1,885 s each on 16 vCPUs (AMD EPYC, Intel Xeon)."]}